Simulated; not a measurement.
{"formula": "LiInSiO4", "space_group": "Pnma", "property": "phonon spectrum", "method": {"name": "harmonic phonons by finite displacements in r²SCAN", "program": "The DFT code for the forces and phonopy 4.13 for the interpolation, with our own scripts for the force constants and sums", "known_error": "In our tests of r²SCAN on insulators without moments, the highest optical frequency at Γ, without any longitudinal shift, was typically 1.3% from the measured one (91 crystals) and the entropy at 298 K 1.2% (62), with nine in ten within about 6 and 4%, but one soft polar mode was 30% too low."}, "notes": ["The force constants are from frozen waves at 8 distinct wavevectors, on a superlattice that is at least 9 Å across.", "The LO–TO splitting is from Born charges and ε∞ found by perturbation theory with r²SCAN.", "The optical frequencies at Γ are without the shift of the longitudinal modes.", "On a superlattice under 10 Å across the displacements may be off by 5% or more, since it has few of the long waves on which they rest.", "The sums over the modes are given whether or not the crystal survives to each temperature, and leave out anharmonicity and thermal expansion.", "An instability between the calculated wavevectors could be missed, as could a weak one to a uniform strain.", "The Debye temperature is that of a Debye spectrum with the same mean frequency, and can lie far from the usual one, which rests on the sound waves.", "The dispersion's lines are in the reciprocal axes of the conventional cell, and run from Γ up to the wave that doubles the primitive cell. A point with * is interpolated, which is least sure for the lowest branches, and can make a real mode imaginary. At ζ = 0 the longitudinal modes have their shift for that direction. On a superlattice under 10 Å across, a low mode with * can be off by half or more, as one was in our test of HfVGe.", "Wavevectors q are in the reciprocal axes of the conventional cell.", "The remaining notes are on the crystal's structure and ground state.", "The gap in r²SCAN is typically 20 to 30% too narrow, by our tests."], "values": {"has_imaginary_modes": false, "highest_frequency_cm-1": 1070, "optical_frequencies_at_gamma_cm-1": [88, 92, 111, 138, 140, 151, 159, 160, 162, 164, 168, 170, 175, 182, 194, 197, 205, 210, 213, 219, 240, 243, 245, 246, 256, 256, 261, 280, 284, 291, 295, 303, 307, 311, 316, 325, 351, 357, 358, 365, 367, 379, 383, 413, 414, 423, 426, 435, 440, 461, 467, 475, 477, 480, 482, 522, 523, 530, 540, 551, 555, 605, 608, 621, 626, 800, 806, 833, 840, 842, 845, 849, 854, 891, 909, 922, 946, 973, 986, 994, 1045], "highest_longitudinal_frequency_at_gamma_cm-1": 1070, "frequencies_at_zone_boundary_cm-1": {"q = (1/2, 0, 0)": [55, 55, 56, 56, 105, 105, 135, 135, 135, 135, 164, 164, 166, 166, 188, 188, 193, 193, 197, 197, 210, 210, 224, 224, 230, 230, 262, 262, 272, 272, 289, 289, 294, 294, 297, 297, 336, 336, 343, 343, 358, 358, 363, 363, 387, 387, 418, 418, 430, 430, 438, 438, 465, 465, 475, 475, 487, 487, 523, 523, 541, 541, 551, 551, 606, 606, 633, 633, 803, 803, 837, 837, 845, 845, 852, 852, 899, 899, 957, 957, 983, 983, 1046, 1046], "q = (0, 1/2, 0)": [90, 90, 92, 92, 114, 114, 133, 133, 144, 144, 153, 153, 184, 184, 187, 187, 207, 207, 208, 208, 220, 220, 233, 233, 246, 246, 253, 253, 272, 272, 274, 274, 293, 293, 302, 302, 326, 326, 334, 334, 343, 343, 361, 361, 400, 400, 402, 402, 446, 446, 449, 449, 459, 459, 461, 461, 494, 494, 525, 525, 541, 541, 546, 546, 614, 614, 615, 615, 827, 827, 838, 838, 853, 853, 876, 876, 921, 921, 932, 932, 983, 983, 1002, 1002], "q = (1/2, 1/2, 0)": [96, 96, 96, 96, 115, 115, 115, 115, 157, 157, 157, 157, 182, 182, 182, 182, 210, 210, 210, 210, 225, 225, 225, 225, 248, 248, 248, 248, 270, 270, 270, 270, 296, 296, 296, 296, 333, 333, 333, 333, 353, 353, 353, 353, 401, 401, 401, 401, 446, 446, 446, 446, 461, 461, 461, 461, 510, 510, 510, 510, 543, 543, 543, 543, 615, 615, 615, 615, 834, 834, 834, 834, 859, 859, 859, 859, 929, 929, 929, 929, 994, 994, 994, 994], "q = (0, 0, 1/2)": [101, 101, 106, 106, 124, 124, 130, 130, 138, 138, 158, 158, 168, 168, 172, 172, 194, 194, 207, 207, 228, 228, 230, 230, 235, 235, 254, 254, 266, 266, 269, 269, 278, 278, 300, 300, 309, 309, 336, 336, 337, 337, 359, 359, 363, 363, 422, 422, 441, 441, 457, 457, 467, 467, 474, 474, 491, 491, 533, 533, 534, 534, 549, 549, 589, 589, 632, 632, 814, 814, 824, 824, 846, 846, 858, 858, 910, 910, 947, 947, 1004, 1004, 1033, 1033], "q = (1/2, 0, 1/2)": [104, 104, 107, 107, 117, 117, 120, 120, 157, 157, 158, 158, 163, 163, 175, 175, 194, 194, 205, 205, 229, 229, 230, 230, 235, 235, 255, 255, 262, 262, 272, 272, 277, 277, 300, 300, 316, 316, 336, 336, 338, 338, 348, 348, 364, 364, 420, 420, 444, 444, 453, 453, 469, 469, 484, 484, 487, 487, 533, 533, 536, 536, 545, 545, 588, 588, 633, 633, 814, 814, 824, 824, 845, 845, 858, 858, 922, 922, 932, 932, 1007, 1007, 1032, 1032], "q = (0, 1/2, 1/2)": [104, 104, 115, 115, 121, 121, 142, 142, 154, 154, 175, 175, 179, 179, 180, 180, 196, 196, 213, 213, 242, 242, 244, 244, 251, 251, 256, 256, 260, 260, 260, 260, 277, 277, 286, 286, 307, 307, 318, 318, 332, 332, 358, 358, 382, 382, 382, 382, 449, 449, 457, 457, 470, 470, 476, 476, 510, 510, 525, 525, 536, 536, 541, 541, 601, 601, 606, 606, 837, 837, 838, 838, 850, 850, 859, 859, 909, 909, 940, 940, 1005, 1005, 1020, 1020], "q = (1/2, 1/2, 1/2)": [108, 108, 108, 108, 126, 126, 126, 126, 172, 172, 172, 172, 179, 179, 179, 179, 210, 210, 210, 210, 239, 239, 239, 239, 256, 256, 256, 256, 257, 257, 257, 257, 283, 283, 283, 283, 312, 312, 312, 312, 342, 342, 342, 342, 382, 382, 382, 382, 455, 455, 455, 455, 472, 472, 472, 472, 517, 517, 517, 517, 538, 538, 538, 538, 604, 604, 604, 604, 838, 838, 838, 838, 855, 855, 855, 855, 923, 923, 923, 923, 1014, 1014, 1014, 1014]}, "dispersion_cm-1": {"(ζ, 0, 0)": {"ζ = 0": [0, 0, 0, 88, 92, 111, 138, 140, 151, 159, 161, 162, 164, 169, 173, 175, 182, 194, 197, 205, 210, 213, 219, 240, 243, 245, 246, 256, 261, 275, 280, 291, 295, 300, 303, 307, 311, 325, 351, 351, 357, 358, 365, 367, 383, 392, 413, 423, 426, 431, 435, 440, 461, 467, 475, 477, 480, 500, 522, 523, 530, 540, 555, 556, 605, 608, 626, 639, 800, 806, 833, 840, 845, 846, 849, 854, 891, 909, 946, 972, 973, 986, 1045, 1048], "ζ = 1/4*": [29, 29, 50, 79, 82, 121, 135, 137, 140, 149, 161, 163, 164, 169, 179, 182, 185, 195, 197, 204, 209, 212, 220, 231, 235, 238, 254, 261, 266, 274, 285, 291, 293, 297, 299, 300, 325, 329, 349, 351, 354, 359, 363, 366, 385, 390, 414, 421, 427, 431, 436, 440, 462, 467, 475, 476, 481, 495, 522, 523, 535, 541, 553, 554, 605, 607, 628, 638, 801, 805, 835, 840, 845, 845, 850, 854, 894, 906, 950, 965, 979, 985, 1045, 1047], "ζ = 1/2": [55, 55, 56, 56, 105, 105, 135, 135, 135, 135, 164, 164, 166, 166, 188, 188, 193, 193, 197, 197, 210, 210, 224, 224, 230, 230, 262, 262, 272, 272, 289, 289, 294, 294, 297, 297, 336, 336, 343, 343, 358, 358, 363, 363, 387, 387, 418, 418, 430, 430, 438, 438, 465, 465, 475, 475, 487, 487, 523, 523, 541, 541, 551, 551, 606, 606, 633, 633, 803, 803, 837, 837, 845, 845, 852, 852, 899, 899, 957, 957, 983, 983, 1046, 1046]}, "(0, ζ, 0)": {"ζ = 0": [0, 0, 0, 88, 92, 111, 138, 140, 151, 159, 160, 162, 164, 170, 175, 181, 182, 197, 203, 205, 213, 219, 235, 240, 243, 245, 246, 256, 261, 268, 280, 284, 291, 295, 303, 307, 311, 316, 325, 357, 358, 359, 365, 379, 383, 400, 413, 414, 423, 426, 435, 440, 461, 468, 477, 480, 482, 519, 522, 523, 530, 540, 551, 555, 605, 608, 621, 626, 806, 833, 840, 842, 845, 849, 854, 891, 909, 922, 922, 946, 973, 986, 994, 1045], "ζ = 1/4*": [45, 50, 87, 94, 113, 116, 130, 130, 139, 142, 163, 163, 172, 183, 184, 184, 191, 199, 207, 209, 216, 220, 235, 238, 240, 243, 258, 258, 258, 266, 278, 279, 297, 298, 300, 307, 308, 320, 327, 343, 352, 355, 364, 376, 382, 401, 406, 417, 432, 433, 440, 445, 458, 467, 471, 475, 478, 514, 521, 526, 534, 543, 548, 551, 609, 609, 619, 622, 813, 834, 835, 845, 848, 854, 858, 887, 916, 921, 922, 943, 976, 989, 990, 1028], "ζ = 1/2": [90, 90, 92, 92, 114, 114, 133, 133, 144, 144, 153, 153, 184, 184, 187, 187, 207, 207, 208, 208, 220, 220, 233, 233, 246, 246, 253, 253, 272, 272, 274, 274, 293, 293, 302, 302, 326, 326, 334, 334, 343, 343, 361, 361, 400, 400, 402, 402, 446, 446, 449, 449, 459, 459, 461, 461, 494, 494, 525, 525, 541, 541, 546, 546, 614, 614, 615, 615, 827, 827, 838, 838, 853, 853, 876, 876, 921, 921, 932, 932, 983, 983, 1002, 1002]}, "(0, 0, ζ)": {"ζ = 0": [0, 0, 0, 88, 92, 111, 138, 140, 151, 159, 160, 162, 164, 169, 170, 175, 182, 194, 197, 210, 213, 215, 219, 240, 243, 245, 246, 256, 256, 268, 284, 291, 291, 295, 303, 311, 316, 317, 325, 351, 357, 358, 365, 367, 379, 410, 413, 414, 423, 435, 440, 453, 461, 467, 475, 477, 482, 509, 522, 523, 530, 549, 551, 555, 605, 621, 626, 640, 800, 806, 833, 840, 842, 845, 849, 854, 891, 909, 922, 973, 986, 994, 1008, 1070], "ζ = 1/4*": [56, 62, 98, 102, 108, 113, 130, 135, 145, 148, 157, 161, 165, 170, 171, 179, 193, 197, 214, 214, 216, 219, 224, 230, 236, 239, 247, 253, 258, 267, 273, 277, 291, 294, 296, 299, 299, 326, 336, 337, 346, 347, 361, 365, 368, 386, 414, 432, 442, 443, 444, 458, 461, 464, 466, 478, 480, 503, 528, 530, 533, 545, 547, 551, 594, 606, 628, 639, 804, 812, 827, 836, 845, 845, 853, 856, 900, 913, 926, 975, 995, 997, 1010, 1056], "ζ = 1/2": [101, 101, 106, 106, 124, 124, 130, 130, 138, 138, 158, 158, 168, 168, 172, 172, 194, 194, 207, 207, 228, 228, 230, 230, 235, 235, 254, 254, 266, 266, 269, 269, 278, 278, 300, 300, 309, 309, 336, 336, 337, 337, 359, 359, 363, 363, 422, 422, 441, 441, 457, 457, 467, 467, 474, 474, 491, 491, 533, 533, 534, 534, 549, 549, 589, 589, 632, 632, 814, 814, 824, 824, 846, 846, 858, 858, 910, 910, 947, 947, 1004, 1004, 1033, 1033]}}, "density_of_states": {"bin_width_cm-1": 100, "percent_of_modes": [3, 17, 22, 14, 13, 9, 4, 0, 10, 6, 3]}, "mean_frequency_cm-1": 431, "mean_frequency_by_element_cm-1": {"Li": 311, "In": 176, "Si": 584, "O": 487}, "debye_temperature_of_the_mean_frequency_K": 827, "widest_gap_cm-1": 160, "branch_groups": [{"branches": 64, "range_cm-1": [0, 556], "kinetic_energy_percent": {"O": 53, "In": 19, "Li": 18, "Si": 10}}, {"branches": 4, "range_cm-1": [588, 640], "kinetic_energy_percent": {"O": 80, "Si": 15}}, {"branches": 16, "range_cm-1": [800, 1070], "kinetic_energy_percent": {"O": 68, "Si": 31}}], "zero_point_energy_meV_per_atom": 80.2, "vibrational_free_energy_meV_per_atom": {"50 K": 80, "100 K": 79, "200 K": 72, "298 K": 58, "600 K": -17, "1000 K": -171}, "vibrational_entropy_J_per_K_mol_atoms": {"50 K": 0.7, "100 K": 3.5, "200 K": 10.4, "298 K": 16.6, "600 K": 30.7, "1000 K": 42.5}, "isochoric_heat_capacity_J_per_K_mol_atoms": {"50 K": 1.9, "100 K": 6.5, "200 K": 13.5, "298 K": 17.5, "600 K": 22.3, "1000 K": 23.9}, "isochoric_specific_heat_at_298_K_J_per_g_K": 0.572, "mean_on_site_force_constant_N_per_m": {"Li": 45, "In": 282, "Si": 727, "O": 287}, "rms_displacement_along_one_axis_at_298_K_Å": {"Li": 0.132, "In": 0.064, "Si": 0.064, "O": 0.081}, "rms_displacement_along_one_axis_at_0_K_Å": {"Li": 0.094, "In": 0.033, "Si": 0.041, "O": 0.055}, "rms_displacement_by_axis_at_298_K_Å": {"Li": {"a": 0.137, "b": 0.13, "c": 0.128}, "In": {"a": 0.063, "b": 0.063, "c": 0.067}, "Si": {"a": 0.063, "b": 0.067, "c": 0.062}, "O": {"a": 0.08, "b": 0.085, "c": 0.077}}}, "structure": {"cell": {"a": 10.493, "b": 6.073, "c": 4.846}, "sites": [["Li", "4a", 0, 0, 0], ["In", "4c", 0.2246, 0.25, 0.4768], ["Si", "4c", 0.4119, 0.25, 0.922], ["O", "4c", 0.0543, 0.25, 0.7079], ["O", "4c", 0.4031, 0.25, 0.2531], ["O", "8d", 0.1626, 0.5414, 0.2703]], "relaxed_in": "r²SCAN", "starting_structure": "a measured one from the Crystallography Open Database"}, "ground_state": {"method": "r²SCAN", "program": "dft", "energy_above_hull_meV_per_atom": 0, "magnetic_order": "none"}, "notes_on_the_results": {"notes": ["The zone's boundary is listed only where a wave doubles the cell. The softest mode there has 60% of its kinetic energy on In, 26% on O and 11% on Si, and moves the atoms mostly along c."]}, "run_times": {"this_property": ["r²SCAN single point, 31 runs (28 atoms, 32 k-points): 14 to 30 s each on 4 vCPUs (AMD EPYC), summing to 12 min.", "r²SCAN single point, 84 runs (56 atoms, 16 k-points): 9 to 18 s each on 16 vCPUs (AMD EPYC), summing to 19 min.", "r²SCAN DFPT permittivity and Born charges with their ground state (28 atoms, 36 k-points, further k-points of its own for the field's response): 19 s on 16 vCPUs (AMD EPYC).", "phonopy, phonon spectrum and thermal properties from given force constants (28 atoms): 7 s on 4 vCPUs (AMD EPYC).", "phonopy, phonon density of states from given force constants (28 atoms): 3 s on 4 vCPUs (AMD EPYC).", "phonopy, phonon dispersion from given force constants (28 atoms): 2 s on 4 vCPUs (AMD EPYC).", "Together these used 5.9 vCPU-hours."]}}